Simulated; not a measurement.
{"formula": "NaLiCeF6", "space_group": "P-31c", "property": "effective masses", "method": {"name": "r²SCAN without spin–orbit coupling or phonons, as the bare bands' conductivity masses, averaged over each edge's carriers at 300 K", "program": "The DFT code and BoltzTraP2 26.3.1"}, "notes": ["A carrier's mass is the harmonic mean over directions.", "The distance to the next band is the least at one k-point, among the states within 0.1 eV of the edge.", "Values are capped at 50 mₑ. A heavier mass is only rough, and the interpolation's noise can make it far too light.", "Coordinates of k are in the reciprocal axes of the conventional cell.", "The remaining notes are on the crystal's structure and ground state.", "The gap of a halide in r²SCAN is typically 25 to 35% too narrow, by our tests."], "caution": "Some of these results are doubtful; see the notes after them.", "values": {"electron_mass_mₑ": "over 50", "electron_masses_by_direction_mₑ": {"in the ab plane": "over 50", "along c": "over 50"}, "electron_density_of_states_mass_mₑ": "over 50", "conduction_bottom_at": "Γ", "distance_to_the_next_conduction_band_eV": 0.0, "hole_mass_mₑ": 11, "hole_masses_by_direction_mₑ": {"in the ab plane": 10, "along c": 12}, "hole_density_of_states_mass_mₑ": 20, "effective_density_of_valence_states_at_300_K_per_cm3": 2.3e+21, "valence_top_at": "M", "distance_to_the_next_valence_band_eV": 0.0}, "structure": {"cell": {"a": 5.513, "c": 9.482}, "sites": [["Na", "2b", 0, 0, 0], ["Li", "2c", "1/3", "2/3", 0.25], ["Ce", "2d", "2/3", "1/3", 0.25], ["F", "12i", 0.0185, 0.3589, 0.1346]], "relaxed_in": "r²SCAN", "starting_structure": "a calculated one from the Alexandria database"}, "ground_state": {"method": "r²SCAN", "program": "dft", "energy_above_hull_meV_per_atom": 62, "magnetic_order": "none"}, "notes_on_the_results": {"notes": ["The conduction band comes within 0.02 eV of its bottom at M too.", "Electrons, whose edge lies at Γ: 1600 mₑ in the ab plane and over 100000 along c, with a harmonic mean of 2400. Their band comes within 0.02 eV of that edge at M, where the gap counts as direct. Their density-of-states mass, with all bands and valleys, is 62 mₑ. Two bands meet at the edge, to within 5 meV.", "With spin–orbit coupling the conduction bottom is at a point near k = (0.08, 0, 0.17), so the electrons' masses may differ from these.", "The conduction band may be cerium's 4f, which r²SCAN misplaces."], "on_the_method": {"known_error": "We have no test on bands as narrow as its electrons' and holes', whose masses depend strongly on the functional, and whose real carriers often hop as small polarons."}}, "run_times": {"this_property": ["r²SCAN single point with band energies, 3 runs (18 atoms, 48 k-points): from 13 s (bands at 1 k-point) to 20 s (bands at 40 k-points) on 4 vCPUs (Intel Xeon), summing to 47 s.", "r²SCAN single point with band energies, 3 runs (18 atoms, 48 k-points): from 21 s to 26 s (both of those: bands at 320 k-points) on 16 vCPUs (Intel Xeon), summing to 71 s.", "BoltzTraP2, band interpolation and Boltzmann transport (18 atoms, 18 bands, 186 irreducible k-points): 11 s on 4 vCPUs (Intel Xeon).", "Together these used 23 vCPU-minutes."]}}